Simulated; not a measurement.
{"material": "P4/nmm TaMoN(001) on Ia-3 AgSbF₆(100)", "family": "metals on semiconductors and insulators", "design": {"substrate": "AgSbF6", "film": "TaMoN", "fit": 1}, "method": "One abrupt interface between two stoichiometric slabs in vacuum, at 0 K, with the film strained to the substrate. Indices are on the axes of each space group's standard setting. Each crystal was relaxed beforehand in r²SCAN+rVV10 in VASP. The learned potential PET-MAD ranked its faces and endings, and with D3 chose the arrangement, and but for magnetic metals and some other magnets set the film's thinning and inner displacements and each slab's far face, which DFT holds as they are. r²SCAN+rVV10 in our DFT code (PAW, 480 eV, dipole correction) relaxed up to 6 Å on each side of the interface, and the same atoms of each slab alone, for up to three pairs of endings. The values are those of the pair with the highest work of separation less the cost of its two cuts, which is the potential's less what the bare slabs gain in DFT. Band edges are those of the unstrained bulk crystals in HSE06, plus any spin–orbit shift from r²SCAN in VASP, lined up by the atoms' potentials in each slab's middle, and followed to the interface along any field there.", "check_against_measurements": {"summary": "The barriers were compared with published measurements on 249 pairs, whatever face was measured and with a pair's two barriers related by its measured gap, and were 0.45 eV off for electrons and 0.53 for holes (root mean square), with the largest misses on wide gaps. Their differences between two substrates under one metal beat predicting none, though for electrons only narrowly without the gaps of over 5 eV, but those between two metals on one substrate didn't: they were 0.44 eV off against 0.38, though 70% of those measured at 0.2 eV or more had the right sign. The works were compared with those of 62 pairs, mostly from liquid drops on ceramics or glass and then raised by 28% (the median by which the solid metals' calculated surface energies exceed their liquids' measured surface tensions), and were 0.76 J/m² too high on average, most of all on nitrides, SiC and diamond, and their differences were worse than predicting none (1.04 against 0.54 J/m²). The dipole is unchecked. Where two metals' barriers were calculated to differ by 0.65 eV or more, the measured difference was typically a third of that, so a ranking of metals is the calculation's, and may not hold in real contacts. The 25 electron barriers that were calculated at 0.6 eV or less, with 1.5 eV or more for holes, were 0.5 eV too low on average. About a fifth of the library was added after this comparison: most of its magnets, ordered alloys and semimetals, every crystal of over 24 atoms, and those with Pr, Nd or a noble gas. Eleven electron barriers with those metals, seven of them Cr's, were then 0.77 eV off, or 0.43 without Cr on BN, which was 2.2 eV too low. Three more were stopped unfinished.", "properties": {"electron barrier": {"bar": "missed, with an error in a change of substrate of 0.63 eV, against a bar of 0.40 and 1.31 for predicting no change", "least_change_taken_as_resolved": "0.65 eV"}, "hole barrier": {"bar": "missed, with an error in a change of substrate of 0.80 eV, against a bar of 0.40 and 1.71 for predicting no change", "least_change_taken_as_resolved": "0.8 eV"}}, "failed": {"a barrier's change between two metals on one substrate": "an error of 0.44 eV, against a bar of 0.40 and 0.38 for predicting no change", "work of separation": "an error in a change of 1.04 J/m², against a bar of 0.45 and 0.54 for predicting no change"}}, "known_limit": "Against measurements of liquid metals on crystals with a gap, this method's works of separation did worse than predicting no change. They are those of ideal, clean faces, and can be many times the measured ones, above all on diamond, SiC and nitrides.", "warnings": ["Only those faces of AgSbF₆ that have small cells were tried, so it may have one of lower energy.", "Nothing tests how far the two crystals would react in time, or whether this interface could be grown. Other faces, endings or oxygen contents can give very different values."], "caution": "Some of these results are doubtful; see the notes after them.", "substrate": {"formula": "AgSbF6", "space_group": "Ia-3", "lattice_lengths_A": [9.587, 9.587, 9.587], "face": "(100)", "cells_in_the_ending": 1, "outer_planes_before_relaxing": "Ag₂, F₄ at 1.0 Å, F₄ at 1.3 Å, F₄ at 1.8 Å (the cut goes through a plane of Ag₄, and leaves it partly filled, with Ag₂)", "on_the_relaxed_bare_face": "each element's outermost atom lies at a depth of 0.0 Å for F, 0.0 Å for Ag and 1.4 Å for Sb", "hse06_gap_eV": 3.34, "r2scan_rvv10_gap_without_spin_orbit_coupling_eV": 2.0, "spin_orbit_coupling_included": true, "bare_ionisation_energy_eV": 8.31, "bare_electron_affinity_eV": 4.97}, "film": {"formula": "TaMoN", "space_group": "P4/nmm", "lattice_lengths_A": [3.072, 3.072, 7.81], "face": "(001)", "cells_in_the_ending": 1, "outer_planes_before_relaxing": "N, Ta at 0.3 Å, Mo at 2.2 Å", "on_the_relaxed_bare_face": "each element's outermost atom lies at a depth of 0.0 Å for N, 0.4 Å for Ta and 2.2 Å for Mo", "note": "The lattice lengths are the unstrained crystal's, and the bare levels the strained film's.", "bare_work_function_eV": 2.68}, "fit": "10 cells of TaMoN(001) on 1 of AgSbF₆(100), with [3-10] along [001], in 91.9 Å² and 248 atoms; the film is strained by −1.3% and −1.3% in the plane and +1.0% along its normal", "values": {"electron_barrier_eV": 0.11, "hole_barrier_eV": 3.22, "work_of_separation_J_per_m2": 2.26, "shortest_distance_across_A": 1.99, "interface_dipole_eV": -2.41}, "standard_errors": {"electron_barrier_eV": 0.2, "hole_barrier_eV": 0.2, "interface_dipole_eV": 0.2}, "definitions": {"electron_barrier_eV": "The substrate's conduction edge less the Fermi level.", "hole_barrier_eV": "The Fermi level less the substrate's valence edge.", "work_of_separation_J_per_m2": "The energy to part the interface into two relaxed slabs, with the film still strained.", "shortest_distance_across_A": "The shortest distance between an atom of the substrate and one of the film.", "interface_dipole_eV": "How far joining raises the film's levels against the substrate's, from where a common vacuum level puts them.", "standard_errors": "Rough allowances for tied endings, a field in a slab, charge in r²SCAN's bands or a semimetal's gap on the k-mesh. They aren't statistical, and leave out the method's own error."}, "search": ["the learned potential PET-MAD, with D3's dispersion, relaxed 32 placings, and has a work of separation of 2.19 J/m² for this one", "AgSbF₆ ends, before relaxing and in one cell of its face, in Ag₂, F₄ at 1.0 Å, F₄ at 1.3 Å, F₄ at 1.8 Å (the cut goes through a plane of Ag₄, and leaves it partly filled, with Ag₂)", "TaMoN ends, before relaxing and in one cell of its face, in N, Ta at 0.3 Å, Mo at 2.2 Å"], "other_endings": [], "bonding": "shortest distance across 1.99 Å (Ta–F, the film's atom first); contacts within 1.17 times their covalent radii and 0.7 Å of both atoms' shortest: Ta–F 8.7 per nm² at 1.99–2.31 Å, N–Ag 2.2 per nm² at 2.36–2.51 Å, Ta–Ag 1.1 per nm² at 2.94 Å", "structure": {"cell_A": [[9.587, 0.0, 0.0], [0.0, 9.587, 0.0], [0.0, 0.0, 48.0]], "symbols": "Ag Ag F F F F F F F F F F F F Sb Sb Sb Sb F F F F F F F F F F F F Ag Ag Ag Ag F F F F F F F F F F F F Sb Sb Sb Sb F F F F F F F F F F F F Ag Ag Ag Ag F F F F F F F F F F F F Sb Sb Sb Sb F F F F F F F F F F F F Ag Ag Ag Ag F F F F F F F F F F F F Sb Sb Sb Sb F F F F F F F F F F F F Ag Ag N Ta Mo Mo Ta N N Ta Mo Mo Ta N N Ta Mo Mo Ta N N Ta Mo Mo Ta N N Ta Mo Mo Ta N N Ta Mo Mo Ta N N Ta Mo Mo Ta N N Ta Mo Mo Ta N N Ta Mo Mo Ta N N Ta Mo Mo Ta N N Ta Mo Mo Ta N N Ta Mo Mo Ta N N Ta Mo Mo Ta N N Ta Mo Mo Ta N N Ta Mo Mo Ta N N Ta Mo Mo Ta N N Ta Mo Mo Ta N N Ta Mo Mo Ta N N Ta Mo Mo Ta N N Ta Mo Mo Ta N", "substrate_atoms": 128, "positions_from_the_learned_potential_A": [[7.29, 6.81, 7.31], [7.08, 2.76, 7.28], [8.57, 4.52, 7.25], [3.6, 0.52, 7.32], [5.8, 5.05, 7.24], [1.2, 9.05, 7.33], [0.63, 6.43, 7.73], [9.16, 1.59, 7.55], [5.22, 7.99, 7.53], [4.16, 3.14, 7.73], [1.48, 3.79, 8.06], [3.31, 5.79, 8.07], [8.22, 8.74, 7.96], [6.16, 0.84, 7.95], [0.16, 4.93, 8.74], [4.63, 4.65, 8.74], [0.11, 0.15, 8.68], [4.69, 9.43, 8.67], [8.26, 5.94, 9.44], [6.13, 3.64, 9.42], [1.5, 1.18, 9.44], [3.3, 8.4, 9.44], [9.0, 3.46, 9.71], [0.47, 8.28, 9.86], [4.33, 1.3, 9.86], [5.38, 6.12, 9.7], [1.2, 5.43, 10.25], [5.91, 8.8, 10.01], [3.61, 4.16, 10.26], [8.48, 0.79, 10.02], [2.61, 2.21, 11.3], [2.18, 7.37, 11.3], [7.02, 7.06, 11.26], [7.35, 2.51, 11.25], [3.7, 9.0, 12.16], [8.49, 5.38, 12.16], [1.09, 0.59, 12.16], [5.89, 4.21, 12.16], [5.38, 1.44, 12.51], [4.21, 6.24, 12.51], [0.59, 3.35, 12.51], [9.0, 8.15, 12.51], [6.24, 8.49, 13.01], [8.15, 1.09, 13.01], [3.35, 3.7, 13.01], [1.44, 5.89, 13.01], [4.79, 0.0, 13.6], [0.0, 0.0, 13.6], [4.79, 4.79, 13.6], [0.0, 4.79, 13.6], [3.35, 1.09, 14.19], [1.44, 8.49, 14.19], [6.24, 5.89, 14.19], [8.15, 3.7, 14.19], [4.21, 8.15, 14.69], [5.38, 3.35, 14.69], [9.0, 6.24, 14.69], [0.59, 1.44, 14.69], [5.89, 0.59, 15.04], [1.09, 4.21, 15.04], [8.49, 9.0, 15.04], [3.7, 5.38, 15.04], [7.19, 7.19, 16.0], [7.19, 2.4, 16.0], [2.4, 2.4, 16.0], [2.4, 7.19, 16.0], [8.49, 4.21, 16.95], [3.7, 0.59, 16.95], [5.89, 5.38, 16.95], [1.09, 9.0, 16.95], [0.59, 6.24, 17.3], [9.0, 1.44, 17.3], [5.38, 8.15, 17.3], [4.21, 3.35, 17.3], [1.44, 3.7, 17.81], [3.35, 5.89, 17.81], [8.15, 8.49, 17.81], [6.24, 1.09, 17.81], [0.0, 4.79, 18.39], [4.79, 4.79, 18.39], [0.0, 0.0, 18.39], [4.79, 0.0, 18.39], [8.15, 5.89, 18.98], [6.24, 3.7, 18.98], [1.44, 1.09, 18.98], [3.35, 8.49, 18.98], [9.0, 3.35, 19.49], [0.59, 8.15, 19.49], [4.21, 1.44, 19.49], [5.38, 6.24, 19.49], [1.09, 5.38, 19.84], [5.89, 9.0, 19.84], [3.7, 4.21, 19.84], [8.49, 0.59, 19.84], [2.0, 2.73, 20.62], [2.84, 6.78, 20.61], [7.6, 7.6, 20.47], [6.74, 2.01, 20.48], [3.79, 8.75, 21.76], [8.41, 5.74, 21.59], [1.03, 0.78, 21.93], [6.42, 3.84, 21.93], [5.45, 1.2, 22.57], [4.56, 5.86, 22.17], [0.37, 3.58, 22.26], [8.94, 8.3, 22.6], [6.36, 8.24, 22.62], [7.99, 1.26, 22.55], [3.73, 3.43, 22.66], [1.18, 5.98, 22.83], [4.85, 9.15, 23.28], [9.43, 0.37, 23.36], [5.24, 4.48, 23.36], [9.11, 5.02, 23.25], [3.41, 0.51, 24.04], [1.24, 9.08, 24.27], [6.59, 6.23, 25.2], [7.54, 3.31, 25.19], [4.22, 7.54, 24.1], [4.75, 2.44, 25.21], [9.38, 7.06, 25.21], [0.35, 1.97, 24.26], [5.75, 9.32, 25.02], [0.9, 4.38, 25.19], [8.38, 0.16, 25.0], [3.64, 5.12, 25.19], [2.5, 2.68, 24.52], [2.12, 6.95, 24.71], [7.54, 3.32, 40.76], [5.62, 4.28, 40.4], [7.53, 3.32, 38.55], [5.61, 4.28, 37.04], [7.54, 3.32, 35.2], [5.62, 4.28, 34.86], [7.54, 3.32, 32.92], [5.62, 4.28, 32.58], [7.53, 3.32, 30.74], [5.62, 4.28, 29.22], [7.54, 3.31, 27.14], [5.62, 4.28, 27.05], [8.49, 0.44, 40.76], [6.58, 1.4, 40.4], [8.49, 0.44, 38.55], [6.57, 1.4, 37.04], [8.49, 0.44, 35.2], [6.58, 1.4, 34.86], [8.5, 0.44, 32.92], [6.58, 1.4, 32.58], [8.49, 0.44, 30.74], [6.58, 1.4, 29.22], [8.5, 0.43, 27.26], [6.6, 1.38, 27.05], [9.45, 7.15, 40.76], [7.54, 8.11, 40.4], [9.45, 7.15, 38.55], [7.53, 8.11, 37.04], [9.45, 7.16, 35.2], [7.54, 8.11, 34.86], [9.45, 7.16, 32.92], [7.54, 8.12, 32.58], [9.45, 7.15, 30.74], [7.53, 8.11, 29.22], [9.43, 7.15, 27.21], [7.52, 8.13, 27.06], [4.66, 2.36, 40.76], [2.74, 3.32, 40.4], [4.66, 2.36, 38.55], [2.74, 3.32, 37.04], [4.66, 2.36, 35.2], [2.74, 3.32, 34.86], [4.66, 2.36, 32.92], [2.74, 3.32, 32.58], [4.66, 2.36, 30.74], [2.74, 3.32, 29.23], [4.68, 2.36, 27.2], [2.74, 3.29, 27.06], [5.62, 9.07, 40.76], [3.7, 0.44, 40.4], [5.61, 9.07, 38.55], [3.7, 0.44, 37.04], [5.62, 9.07, 35.2], [3.7, 0.44, 34.86], [5.62, 9.07, 32.92], [3.7, 0.44, 32.58], [5.62, 9.07, 30.74], [3.72, 0.45, 29.23], [5.61, 9.09, 27.26], [3.68, 0.44, 27.05], [6.58, 6.19, 40.76], [4.66, 7.15, 40.4], [6.57, 6.19, 38.55], [4.65, 7.15, 37.04], [6.58, 6.2, 35.2], [4.66, 7.16, 34.86], [6.58, 6.2, 32.92], [4.66, 7.16, 32.58], [6.57, 6.19, 30.74], [4.67, 7.15, 29.22], [6.57, 6.2, 27.15], [4.63, 7.17, 27.05], [1.78, 1.4, 40.76], [9.45, 2.36, 40.4], [1.78, 1.4, 38.55], [9.45, 2.36, 37.04], [1.78, 1.4, 35.2], [9.45, 2.36, 34.86], [1.78, 1.4, 32.92], [9.45, 2.36, 32.58], [1.78, 1.4, 30.73], [9.43, 2.36, 29.22], [1.78, 1.39, 27.4], [9.48, 2.34, 27.05], [2.74, 8.11, 40.76], [0.82, 9.07, 40.4], [2.74, 8.11, 38.55], [0.82, 9.07, 37.04], [2.74, 8.11, 35.2], [0.83, 9.07, 34.86], [2.74, 8.11, 32.92], [0.83, 9.07, 32.58], [2.74, 8.11, 30.73], [0.8, 9.06, 29.23], [2.74, 8.13, 27.4], [0.84, 9.08, 27.07], [3.7, 5.23, 40.76], [1.78, 6.19, 40.4], [3.7, 5.24, 38.55], [1.78, 6.19, 37.04], [3.7, 5.24, 35.2], [1.78, 6.2, 34.86], [3.7, 5.24, 32.92], [1.78, 6.2, 32.58], [3.7, 5.24, 30.74], [1.77, 6.19, 29.23], [3.71, 5.23, 27.25], [1.79, 6.21, 27.07], [0.82, 4.27, 40.76], [8.49, 5.24, 40.4], [0.82, 4.28, 38.55], [8.49, 5.23, 37.04], [0.83, 4.28, 35.2], [8.5, 5.24, 34.86], [0.83, 4.28, 32.92], [8.5, 5.24, 32.58], [0.82, 4.27, 30.74], [8.48, 5.23, 29.22], [0.82, 4.28, 27.25], [8.49, 5.23, 27.06]], "relaxed_positions_A": [[7.29, 6.81, 7.31], [7.08, 2.76, 7.28], [8.57, 4.52, 7.25], [3.6, 0.52, 7.32], [5.8, 5.05, 7.24], [1.2, 9.05, 7.33], [0.63, 6.43, 7.73], [9.16, 1.59, 7.55], [5.22, 7.99, 7.53], [4.16, 3.14, 7.73], [1.48, 3.79, 8.06], [3.31, 5.79, 8.07], [8.22, 8.74, 7.96], [6.16, 0.84, 7.95], [0.16, 4.93, 8.74], [4.63, 4.65, 8.74], [0.11, 0.15, 8.68], [4.69, 9.43, 8.67], [8.26, 5.94, 9.44], [6.13, 3.64, 9.42], [1.5, 1.18, 9.44], [3.3, 8.4, 9.44], [9.0, 3.46, 9.71], [0.47, 8.28, 9.86], [4.33, 1.3, 9.86], [5.38, 6.12, 9.7], [1.2, 5.43, 10.25], [5.91, 8.8, 10.01], [3.61, 4.16, 10.26], [8.48, 0.79, 10.02], [2.61, 2.21, 11.3], [2.18, 7.37, 11.3], [7.02, 7.06, 11.26], [7.35, 2.51, 11.25], [3.7, 9.0, 12.16], [8.49, 5.38, 12.16], [1.09, 0.59, 12.16], [5.89, 4.21, 12.16], [5.38, 1.44, 12.51], [4.21, 6.24, 12.51], [0.59, 3.35, 12.51], [9.0, 8.15, 12.51], [6.24, 8.49, 13.01], [8.15, 1.09, 13.01], [3.35, 3.7, 13.01], [1.44, 5.89, 13.01], [4.79, 0.0, 13.6], [0.0, 0.0, 13.6], [4.79, 4.79, 13.6], [0.0, 4.79, 13.6], [3.35, 1.09, 14.19], [1.44, 8.49, 14.19], [6.24, 5.89, 14.19], [8.15, 3.7, 14.19], [4.21, 8.15, 14.69], [5.38, 3.35, 14.69], [9.0, 6.24, 14.69], [0.59, 1.44, 14.69], [5.89, 0.59, 15.04], [1.09, 4.21, 15.04], [8.49, 9.0, 15.04], [3.7, 5.38, 15.04], [7.19, 7.19, 16.0], [7.19, 2.4, 16.0], [2.4, 2.4, 16.0], [2.4, 7.19, 16.0], [8.49, 4.21, 16.95], [3.7, 0.59, 16.95], [5.89, 5.38, 16.95], [1.09, 9.0, 16.95], [0.59, 6.24, 17.3], [9.0, 1.44, 17.3], [5.38, 8.15, 17.3], [4.21, 3.35, 17.3], [1.44, 3.7, 17.81], [3.35, 5.89, 17.81], [8.15, 8.49, 17.81], [6.24, 1.09, 17.81], [0.0, 4.79, 18.39], [4.79, 4.79, 18.39], [0.0, 0.0, 18.39], [4.79, 0.0, 18.39], [8.15, 5.89, 18.98], [6.24, 3.7, 18.98], [1.44, 1.09, 18.98], [3.35, 8.49, 18.98], [9.0, 3.35, 19.49], [0.59, 8.15, 19.49], [4.21, 1.44, 19.49], [5.38, 6.24, 19.49], [1.09, 5.38, 19.84], [5.89, 9.0, 19.84], [3.7, 4.21, 19.84], [8.49, 0.59, 19.84], [2.02, 2.75, 20.76], [2.84, 6.71, 20.79], [7.52, 7.53, 20.54], [6.79, 2.05, 20.54], [3.77, 8.78, 21.7], [8.5, 5.71, 21.52], [1.01, 0.79, 21.86], [6.47, 3.91, 21.89], [5.48, 1.18, 22.48], [4.61, 5.87, 22.28], [0.36, 3.56, 22.34], [8.87, 8.36, 22.47], [6.28, 8.23, 22.59], [8.05, 1.36, 22.57], [3.8, 3.43, 22.56], [1.17, 5.98, 22.78], [4.8, 9.19, 23.24], [9.45, 0.36, 23.31], [5.3, 4.43, 23.42], [9.08, 5.05, 23.27], [3.36, 0.61, 23.9], [1.27, 8.95, 24.06], [6.54, 6.21, 25.09], [7.56, 3.3, 25.1], [4.1, 7.65, 24.09], [4.77, 2.41, 25.12], [9.33, 7.06, 25.1], [0.5, 1.84, 24.3], [5.73, 9.37, 24.93], [0.84, 4.39, 25.07], [8.38, 0.12, 24.91], [3.68, 5.12, 25.07], [2.54, 2.83, 24.46], [2.08, 6.86, 24.71], [7.52, 3.31, 40.66], [5.6, 4.27, 40.29], [7.52, 3.31, 38.44], [5.6, 4.27, 36.94], [7.52, 3.31, 35.1], [5.6, 4.27, 34.75], [7.52, 3.31, 32.82], [5.6, 4.27, 32.48], [7.52, 3.31, 30.62], [5.61, 4.27, 29.11], [7.53, 3.31, 27.08], [5.6, 4.27, 26.94], [8.48, 0.43, 40.66], [6.56, 1.39, 40.29], [8.48, 0.43, 38.44], [6.56, 1.39, 36.94], [8.48, 0.43, 35.1], [6.56, 1.39, 34.75], [8.48, 0.43, 32.82], [6.56, 1.39, 32.48], [8.48, 0.43, 30.63], [6.57, 1.39, 29.11], [8.48, 0.42, 27.19], [6.58, 1.38, 26.95], [9.44, 7.14, 40.66], [7.52, 8.1, 40.29], [9.43, 7.14, 38.44], [7.52, 8.1, 36.94], [9.44, 7.15, 35.1], [7.52, 8.1, 34.75], [9.44, 7.15, 32.82], [7.52, 8.1, 32.48], [9.44, 7.14, 30.63], [7.52, 8.1, 29.11], [9.39, 7.14, 27.15], [7.51, 8.12, 26.94], [4.64, 2.35, 40.66], [2.73, 3.31, 40.29], [4.64, 2.35, 38.44], [2.72, 3.31, 36.94], [4.65, 2.35, 35.1], [2.73, 3.31, 34.75], [4.65, 2.35, 32.82], [2.73, 3.31, 32.48], [4.65, 2.35, 30.62], [2.73, 3.31, 29.11], [4.69, 2.35, 27.15], [2.72, 3.29, 26.93], [5.6, 9.06, 40.66], [3.69, 0.43, 40.29], [5.6, 9.06, 38.44], [3.68, 0.43, 36.94], [5.6, 9.06, 35.1], [3.69, 0.43, 34.75], [5.6, 9.06, 32.82], [3.69, 0.43, 32.48], [5.61, 9.06, 30.63], [3.7, 0.44, 29.11], [5.61, 9.07, 27.19], [3.67, 0.42, 26.92], [6.56, 6.18, 40.66], [4.64, 7.14, 40.29], [6.56, 6.18, 38.44], [4.64, 7.14, 36.94], [6.56, 6.19, 35.1], [4.65, 7.15, 34.75], [6.56, 6.19, 32.82], [4.65, 7.15, 32.48], [6.56, 6.19, 30.62], [4.65, 7.14, 29.11], [6.56, 6.18, 27.08], [4.62, 7.17, 26.93], [1.77, 1.39, 40.66], [9.44, 2.35, 40.29], [1.76, 1.39, 38.44], [9.43, 2.35, 36.94], [1.77, 1.39, 35.1], [9.44, 2.35, 34.75], [1.77, 1.39, 32.82], [9.44, 2.35, 32.48], [1.77, 1.39, 30.62], [9.43, 2.35, 29.11], [1.77, 1.4, 27.28], [9.46, 2.33, 26.94], [2.73, 8.1, 40.66], [0.81, 9.06, 40.29], [2.72, 8.1, 38.44], [0.8, 9.06, 36.94], [2.73, 8.1, 35.1], [0.81, 9.06, 34.75], [2.73, 8.1, 32.82], [0.81, 9.06, 32.48], [2.73, 8.1, 30.62], [0.8, 9.06, 29.11], [2.73, 8.11, 27.3], [0.83, 9.07, 26.94], [3.69, 5.22, 40.66], [1.77, 6.18, 40.29], [3.68, 5.22, 38.44], [1.76, 6.18, 36.94], [3.69, 5.23, 35.1], [1.77, 6.19, 34.75], [3.69, 5.23, 32.82], [1.77, 6.19, 32.48], [3.69, 5.23, 30.62], [1.77, 6.18, 29.11], [3.71, 5.21, 27.19], [1.77, 6.19, 26.95], [0.81, 4.26, 40.66], [8.48, 5.22, 40.29], [0.81, 4.27, 38.44], [8.47, 5.22, 36.94], [0.81, 4.27, 35.1], [8.48, 5.23, 34.75], [0.81, 4.27, 32.82], [8.48, 5.23, 32.48], [0.81, 4.27, 30.62], [8.48, 5.23, 29.11], [0.79, 4.28, 27.19], [8.48, 5.22, 26.94]], "largest_force_eV_per_A": 0.036}, "notes_on_the_results": {"warnings": ["AgSbF₆'s bare levels, and so the dipole, are those of its partly filled plane, and may be far from a real surface's. So may the line-up, where the crystals hardly bond.", "The Fermi level has reached r²SCAN's own conduction band, whose carriers hold it back, so the barriers are less sure. The edges are read just behind the relaxed atoms.", "The joined cell has rearranged, moving an atom of F in AgSbF₆ by 1.5 Å, and another search could end elsewhere.", "The crystals have begun to react or mix, and the values include that. These atoms have lost at least half of their shortest bonds to their own crystal, and are bonded to the other: 4 F of AgSbF₆ (from Sb to Ta).", "AgSbF₆ relaxed to a volume 6% under that of the measured structure from which it started."]}, "run_times": ["structure search with the learned potential PET-MAD and D3 (248 atoms): 1,444 s on 16 vCPUs (AMD EPYC).", "r²SCAN+rVV10 potentials and edges of a bulk crystal in our DFT code (32 atoms): 9 s on 16 vCPUs (AMD EPYC).", "HSE06 band edges of a bulk crystal in our DFT code (32 atoms): 10 s on 60 vCPUs (AMD EPYC).", "r²SCAN+rVV10 relaxation of a slab in our DFT code, 4 runs (120 to 248 atoms): 171 to 4,056 s each on 16 vCPUs (AMD EPYC, Intel Xeon).", "r²SCAN+rVV10 single point of a slab in our DFT code (248 atoms): 1,161 s on 60 vCPUs (Intel Xeon).", "r²SCAN+rVV10 single point of a slab in our DFT code, 2 runs (120 to 128 atoms): 80 to 181 s each on 16 vCPUs (AMD EPYC)."]}